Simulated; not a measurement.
{"formula": "C16H13BrN4O4S", "space_group": "P-1", "property": "electric field gradients and quadrupole couplings", "method": {"name": "r²SCAN+rVV10", "program": "dft", "known_error": "In our tests on 74 crystals, 83 quadrupole couplings of various elements lay typically 10% from the measured ones, and within 25% four times in five, though small ones can be far off."}, "notes": ["The gradients are for atoms at rest. Vzz is the tensor's principal value of largest size. A coupling is the size of eQVzz/h, for the isotope's tabulated quadrupole moment Q (Stone, IAEA, INDC(NDS)-0833, 2021). A site's number counts its element's sites in the structure's order.", "Our tests had no ²H, and no ¹⁴N in a molecule. Where water or a CH₃, NH₃ or NH₄ group turns, a measured coupling is an average, and can be far smaller."], "caution": "Some of these results are doubtful; see the notes after them.", "structure": {"cell": {"a": 7.945, "b": 8.944, "c": 12.615, "alpha": 87, "beta": 71.46, "gamma": 74.21}, "sites": [["C", "2i", 0.0793, 0.4817, 0.2573], ["C", "2i", 0.1102, 0.4569, 0.1439], ["C", "2i", 0.1146, 0.6073, 0.296], ["C", "2i", 0.1745, 0.563, 0.0689], ["C", "2i", 0.1792, 0.7159, 0.2211], ["C", "2i", 0.2077, 0.6938, 0.1056], ["C", "2i", 0.2201, 0.8456, 0.264], ["C", "2i", 0.2349, 0.9741, 0.5061], ["C", "2i", 0.2612, 0.0763, 0.6734], ["C", "2i", 0.2796, 0.0904, 0.5595], ["C", "2i", 0.3013, 0.1831, 0.7302], ["C", "2i", 0.2941, 0.961, 0.1847], ["C", "2i", 0.342, 0.2134, 0.5016], ["C", "2i", 0.3644, 0.3027, 0.6704], ["C", "2i", 0.3559, 0.7541, 0.9084], ["C", "2i", 0.3854, 0.3195, 0.5569], ["H", "2i", 0.0846, 0.3566, 0.1138], ["H", "2i", 0.0935, 0.6248, 0.3839], ["H", "2i", 0.2004, 0.5427, 0.9807], ["H", "2i", 0.1933, 0.8801, 0.5574], ["H", "2i", 0.2109, 0.9825, 0.7184], ["H", "2i", 0.2543, 0.0743, 0.2273], ["H", "2i", 0.282, 0.1754, 0.8189], ["H", "2i", 0.2542, 0.7421, 0.8706], ["H", "2i", 0.3576, 0.2238, 0.4133], ["H", "2i", 0.4181, 0.8443, 0.8662], ["H", "2i", 0.4348, 0.4136, 0.5128], ["H", "2i", 0.4441, 0.9216, 0.1486], ["H", "2i", 0.4621, 0.6444, 0.8991], ["O", "2i", 0.0094, 0.039, 0.1154], ["O", "2i", 0.3038, 0.0683, 0.9846], ["O", "2i", 0.3969, 0.393, 0.8284], ["O", "2i", 0.4667, 0.5195, 0.6767], ["N", "2i", 0.1973, 0.8545, 0.3703], ["N", "2i", 0.245, 0.9775, 0.4022], ["N", "2i", 0.2731, 0.7985, 0.0274], ["N", "2i", 0.4122, 0.4128, 0.7288], ["S", "2i", 0.207, 0.983, 0.0712], ["Br", "2i", 0.0138, 0.6601, 0.6379]], "relaxed_in": "r²SCAN+rVV10", "starting_structure": "a measured one from the Crystallography Open Database"}, "values": {"sites": {"C1": {"Vzz_1e21_V_per_m2": -3.26, "asymmetry": 0.81}, "C2": {"Vzz_1e21_V_per_m2": 2.91, "asymmetry": 0.17}, "C3": {"Vzz_1e21_V_per_m2": 2.92, "asymmetry": 0.3}, "C4": {"Vzz_1e21_V_per_m2": 2.44, "asymmetry": 0.29}, "C5": {"Vzz_1e21_V_per_m2": 1.6, "asymmetry": 0.48}, "C6": {"Vzz_1e21_V_per_m2": -2.8, "asymmetry": 0.15}, "C7": {"Vzz_1e21_V_per_m2": 2.79, "asymmetry": 0.49}, "C8": {"Vzz_1e21_V_per_m2": 3.46, "asymmetry": 0.21}, "C9": {"Vzz_1e21_V_per_m2": 3.26, "asymmetry": 0.08}, "C10": {"Vzz_1e21_V_per_m2": 3.11, "asymmetry": 0.25}, "C11": {"Vzz_1e21_V_per_m2": 3.45, "asymmetry": 0.29}, "C12": {"Vzz_1e21_V_per_m2": 1.97, "asymmetry": 0.64}, "C13": {"Vzz_1e21_V_per_m2": 3.19, "asymmetry": 0.13}, "C14": {"Vzz_1e21_V_per_m2": -3.09, "asymmetry": 0.64}, "C15": {"Vzz_1e21_V_per_m2": 3.99, "asymmetry": 0.04}, "C16": {"Vzz_1e21_V_per_m2": 3.39, "asymmetry": 0.29}, "H1": {"Vzz_1e21_V_per_m2": 2.84, "asymmetry": 0.06, "isotope": "2H", "quadrupole_coupling_size_MHz": 0.196, "highest_NQR_line_MHz": 0.15}, "H2": {"Vzz_1e21_V_per_m2": 2.83, "asymmetry": 0.05, "isotope": "2H", "quadrupole_coupling_size_MHz": 0.195, "highest_NQR_line_MHz": 0.149}, "H3": {"Vzz_1e21_V_per_m2": 2.85, "asymmetry": 0.09, "isotope": "2H", "quadrupole_coupling_size_MHz": 0.197, "highest_NQR_line_MHz": 0.152}, "H4": {"Vzz_1e21_V_per_m2": 2.69, "asymmetry": 0.06, "isotope": "2H", "quadrupole_coupling_size_MHz": 0.186, "highest_NQR_line_MHz": 0.142}, "H5": {"Vzz_1e21_V_per_m2": 2.8, "asymmetry": 0.07, "isotope": "2H", "quadrupole_coupling_size_MHz": 0.194, "highest_NQR_line_MHz": 0.148}, "H6": {"Vzz_1e21_V_per_m2": 2.68, "asymmetry": 0.01, "isotope": "2H", "quadrupole_coupling_size_MHz": 0.185, "highest_NQR_line_MHz": 0.139}, "H7": {"Vzz_1e21_V_per_m2": 2.78, "asymmetry": 0.03, "isotope": "2H", "quadrupole_coupling_size_MHz": 0.192, "highest_NQR_line_MHz": 0.145}, "H8": {"Vzz_1e21_V_per_m2": 2.73, "asymmetry": 0.07, "isotope": "2H", "quadrupole_coupling_size_MHz": 0.189, "highest_NQR_line_MHz": 0.145}, "H9": {"Vzz_1e21_V_per_m2": 2.87, "asymmetry": 0.04, "isotope": "2H", "quadrupole_coupling_size_MHz": 0.198, "highest_NQR_line_MHz": 0.151}, "H10": {"Vzz_1e21_V_per_m2": 2.8, "asymmetry": 0.08, "isotope": "2H", "quadrupole_coupling_size_MHz": 0.194, "highest_NQR_line_MHz": 0.149}, "H11": {"Vzz_1e21_V_per_m2": 2.91, "asymmetry": 0.04, "isotope": "2H", "quadrupole_coupling_size_MHz": 0.201, "highest_NQR_line_MHz": 0.153}, "H12": {"Vzz_1e21_V_per_m2": 2.62, "asymmetry": 0.03, "isotope": "2H", "quadrupole_coupling_size_MHz": 0.181, "highest_NQR_line_MHz": 0.137}, "H13": {"Vzz_1e21_V_per_m2": 2.73, "asymmetry": 0.08, "isotope": "2H", "quadrupole_coupling_size_MHz": 0.189, "highest_NQR_line_MHz": 0.145}, "O1": {"Vzz_1e21_V_per_m2": 11.4, "asymmetry": 0.2, "isotope": "17O", "quadrupole_coupling_size_MHz": 7.07, "highest_NQR_line_MHz": 2.1}, "O2": {"Vzz_1e21_V_per_m2": 12.2, "asymmetry": 0.14, "isotope": "17O", "quadrupole_coupling_size_MHz": 7.55, "highest_NQR_line_MHz": 2.26}, "O3": {"Vzz_1e21_V_per_m2": -22.2, "asymmetry": 0.69, "isotope": "17O", "quadrupole_coupling_size_MHz": 13.7, "highest_NQR_line_MHz": 3.83}, "O4": {"Vzz_1e21_V_per_m2": -22.3, "asymmetry": 0.66, "isotope": "17O", "quadrupole_coupling_size_MHz": 13.8, "highest_NQR_line_MHz": 3.87}, "N1": {"Vzz_1e21_V_per_m2": -9.48, "asymmetry": 0.2, "isotope": "14N", "quadrupole_coupling_size_MHz": 4.69, "highest_NQR_line_MHz": 3.75}, "N2": {"Vzz_1e21_V_per_m2": -10.4, "asymmetry": 0.09, "isotope": "14N", "quadrupole_coupling_size_MHz": 5.13, "highest_NQR_line_MHz": 3.96}, "N3": {"Vzz_1e21_V_per_m2": -11.5, "asymmetry": 0.11, "isotope": "14N", "quadrupole_coupling_size_MHz": 5.66, "highest_NQR_line_MHz": 4.41}, "N4": {"Vzz_1e21_V_per_m2": -2.44, "asymmetry": 0.14, "isotope": "14N", "quadrupole_coupling_size_MHz": 1.21, "highest_NQR_line_MHz": 0.948}, "S": {"Vzz_1e21_V_per_m2": 4.95, "asymmetry": 0.26, "isotope": "33S", "quadrupole_coupling_size_MHz": 8.31, "highest_NQR_line_MHz": 4.2}, "Br": {"Vzz_1e21_V_per_m2": 74.4, "asymmetry": 0.05, "Vzz_axis": "towards a neighbouring C", "isotope": "79Br", "quadrupole_coupling_size_MHz": 555, "highest_NQR_line_MHz": 278}}}, "ground_state": {"method": "r²SCAN+rVV10", "program": "dft", "energy_above_hull_meV_per_atom": 392, "magnetic_order": "none"}, "notes_on_the_results": {"notes": ["By Löwdin's projections, Br's p orbital along the axis of Vzz holds 1.20 electrons, and the two across it 1.94 each on average. These counts move charge from anions to cations, so they compare only between sites with like neighbours, and to about 0.03 electron. In our tests such counts followed large changes of a gradient, but not always those of about 10%.", "Where the asymmetry is near 1, Vzz's sign and axis say little.", "The remaining notes are on the crystal's structure and ground state.", "Its volume ends 6% smaller than in the measured structure from which it began. The calculation leaves out thermal and zero-point expansion.", "In our tests on crystals of molecules, so narrow a gap in r²SCAN+rVV10 was typically 25 to 40% narrower than HSE06's, which may itself be too narrow."]}, "run_times": {"this_property": ["r²SCAN+rVV10 single point with electric field gradients (78 atoms, 60 k-points): 73 s on 16 vCPUs (Intel Xeon).", "r²SCAN+rVV10 single point (78 atoms, 60 k-points): 41 s on 16 vCPUs (AMD EPYC).", "Together these used 30 vCPU-minutes."]}}